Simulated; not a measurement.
{"formula": "Sc2TeO6", "space_group": "P321", "property": "Seebeck coefficient against doping and temperature", "of": {"carriers": "holes"}, "method": {"name": "Boltzmann equation at a constant relaxation time, on r²SCAN's bands with spin–orbit coupling", "program": "The DFT code and BoltzTraP2 26.3.1", "known_error": "In our only tests with gaps over 1 eV in r²SCAN, on three oxides and TiCoSb, whose gaps reach 2.2 eV, it fell short of all 14 measured coefficients, typically by a third."}, "notes": ["BoltzTraP2 interpolated the bands from 49 k-points that symmetry leaves distinct, and misses further points near the edges by about 2 meV.", "Each mass is that of one parabolic band with as many holes and the same conductivity or Seebeck coefficient.", "The values without an axis are for grains of all orientations side by side.", "While one sign of carrier conducts, the coefficient depends on how the relaxation time changes with energy, and not on its length. The second set of values has scattering in proportion to the density of states, which in doped crystals missed measurements by more, nearly always falling short, and sometimes had the wrong sign.", "Doping only moves the Fermi level in the static crystal's bands, which is crude at 10²¹ per cm³. Phonon drag and polarons are left out, and whether the crystal can be so doped or so heated isn't calculated.", "The remaining notes are on the crystal's structure and ground state.", "The gap in r²SCAN is typically 20 to 30% too narrow, by our tests."], "caution": "Some of these results are doubtful; see the notes after them.", "values": {"net_doping_per_cm3": [1e+18, 1e+19, 1e+20, 1e+21], "seebeck_coefficient_microvolt_per_K": {"300 K": [761, 563, 365, 172], "600 K": [835, 637, 439, 243], "900 K": [875, 677, 479, 282]}, "seebeck_coefficient_with_scattering_by_density_of_states_microvolt_per_K": {"300 K": [704, 505, 309, 129], "600 K": [807, 608, 411, 219], "900 K": [857, 659, 460, 265]}, "seebeck_coefficient_by_axis_microvolt_per_K": {"a": {"300 K": [754, 556, 358, 163], "600 K": [817, 619, 420, 223], "900 K": [850, 652, 454, 255]}, "c": {"300 K": [779, 580, 383, 193], "600 K": [869, 670, 472, 278], "900 K": [910, 712, 514, 316]}}, "conductivity_over_relaxation_time_1e18_per_ohm_m_s": {"300 K": [0.0024, 0.024, 0.23, 1.9], "600 K": [0.0014, 0.014, 0.14, 1.3], "900 K": [0.0011, 0.011, 0.11, 1.0]}, "conductivity_over_relaxation_time_by_axis_1e18_per_ohm_m_s": {"a": {"300 K": [0.0025, 0.025, 0.25, 2.0], "600 K": [0.0013, 0.013, 0.13, 1.2], "900 K": [0.00094, 0.0094, 0.094, 0.88]}, "c": {"300 K": [0.0021, 0.021, 0.2, 1.7], "600 K": [0.0015, 0.015, 0.15, 1.4], "900 K": [0.0014, 0.014, 0.14, 1.3]}}, "fermi_level_below_the_valence_band_top_eV": {"300 K": [-0.18, -0.12, -0.06, 0.0], "600 K": [-0.42, -0.3, -0.18, -0.05], "900 K": [-0.66, -0.49, -0.31, -0.12]}, "conductivity_mass_in_electron_masses": {"300 K": [12, 12, 12, 15], "600 K": [20, 20, 21, 22], "900 K": [26, 26, 26, 27]}, "seebeck_mass_in_electron_masses": {"300 K": [7.9, 7.9, 7.9, 7.5], "600 K": [7.1, 7.1, 7.0, 6.9], "900 K": [6.4, 6.4, 6.4, 6.3]}, "highest_power_factor_over_relaxation_time_1e10_W_per_m_K2_s": {"300 K": 5.8, "600 K": 7.5, "900 K": 8.2}, "doping_at_that_power_factor_per_cm3": {"300 K": 8e+20, "600 K": 1e+21, "900 K": 1e+21}, "seebeck_coefficient_at_that_power_factor_microvolt_per_K": {"300 K": 194, "600 K": 243, "900 K": 282}, "gap_of_these_bands_eV": 3.73}, "structure": {"cell": {"a": 8.762, "c": 4.81}, "sites": [["Sc", "3e", 0.3708, 0, 0], ["Sc", "3f", 0.7064, 0, 0.5], ["Te", "1a", 0, 0, 0], ["Te", "2d", "1/3", "2/3", 0.4972], ["O", "6g", 0.0904, 0.2098, 0.2192], ["O", "6g", 0.1244, 0.5806, 0.2735], ["O", "6g", 0.2226, 0.4562, 0.7206]], "relaxed_in": "r²SCAN", "starting_structure": "a calculated one from the Materials Project"}, "ground_state": {"method": "r²SCAN", "program": "dft", "energy_above_hull_meV_per_atom": 0, "magnetic_order": "none"}, "notes_on_the_results": {"notes": ["The holes are so heavy that they may hop rather than move in bands, which the calculation assumes.", "The bands have a gap of 3.73 eV, against a gap of 3.72 eV without spin–orbit coupling.", "Within 0.3 eV of their top, the valence bands have maxima at M (3 valleys), at A (one valley, shared by 2 bands, 0.02 eV lower), at K (one valley, 0.08 eV lower), at K (2 valleys, 0.09 eV lower) and further off at other points. Valleys with a barrier of under 15 meV between them count as one.", "The highest power factor is sought among the dopings of 10¹⁷ to 10²¹ per cm³ that give the coefficient the carriers' own sign, and leave the Fermi level within 0.5 eV of the gap. At 600 and 900 K it is still rising at one of those limits."]}, "run_times": {"this_property": ["r²SCAN+SOC single point with band energies, 2 runs (27 atoms, 36 k-points): 52 s (bands at 27 k-points) and 75 s (bands at 62 k-points) on 16 vCPUs (AMD EPYC).", "BoltzTraP2, band interpolation and Boltzmann transport (27 atoms, 38 bands, 49 irreducible k-points): 10 s on 4 vCPUs (AMD EPYC).", "BoltzTraP2, band interpolation and search for valleys (27 atoms, 38 bands, 49 irreducible k-points): 3 s on 4 vCPUs (AMD EPYC).", "Together these used 35 vCPU-minutes."]}}